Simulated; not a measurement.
{"formula": "(O2)Mn2F9", "space_group": "C2/c", "property": "band gap", "method": {"name": "HSE06, without phonons or spin–orbit coupling", "program": "dft", "known_error": "In our tests on 44 magnetic insulators of 3d metals, HSE06 missed the measured gap, mostly an edge of absorption, by 0.7 eV on average, and was usually too wide."}, "notes": ["Whether the gap is direct is judged in the zone of the magnetic cell, which is twice as large as the crystal's primitive cell and folds its bands.", "Excitations within a partly filled d shell can absorb light far below this gap.", "The remaining notes are on the crystal's structure and ground state.", "r²SCAN+U+rVV10 can choose the wrong magnetic order, or give one to a crystal that really has none."], "structure": {"cell": {"a": 17.18, "b": 8.198, "c": 9.107, "beta": 101.59}, "sites": [["Mn", "8f", 0.0739, 0.244, 0.0549], ["Mn", "8f", 0.1261, 0.3668, 0.4361], ["O", "8f", 0.1899, 0.0526, 0.7168], ["O", "8f", 0.1946, 0.1248, 0.8244], ["F", "8f", 0.0382, 0.246, 0.4785], ["F", "8f", 0.0647, 0.4419, 0.9476], ["F", "8f", 0.0707, 0.1411, 0.8857], ["F", "8f", 0.072, 0.0613, 0.1547], ["F", "8f", 0.0738, 0.3668, 0.2296], ["F", "8f", 0.1643, 0.3766, 0.6269], ["F", "8f", 0.1731, 0.1846, 0.4134], ["F", "8f", 0.1773, 0.2508, 0.0914], ["F", "8f", 0.2023, 0.4875, 0.3938]], "relaxed_in": "r²SCAN+U+rVV10 (U = 1.7 eV on Mn)", "starting_structure": "a calculated one from the Materials Project"}, "values": {"band_gap_eV": 2.55, "gap_type": "direct", "least_direct_gap_eV": 2.55, "sizes_of_the_largest_moments_within_atomic_spheres_μB": {"Mn": 2.46, "O": 0.29}}, "ground_state": {"method": "r²SCAN+U+rVV10", "program": "dft", "energy_above_hull_meV_per_atom": 0, "band_gap_eV": 1.1, "magnetic_order": "antiferromagnetic"}, "run_times": {"this_property": ["HSE06 single point with band energies (104 atoms, 4 k-points, bands at 1 k-point, spin-polarised): 2.5 min on 32 vCPUs (AMD EPYC)."]}}